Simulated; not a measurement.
{"formula": "ScTiAg", "space_group": "P4/nmm", "property": "plasma frequency and Fermi velocity", "method": {"name": "r²SCAN", "program": "The DFT code and BoltzTraP2 26.3.1", "known_error": "In our tests on 28 metals, its plasma frequencies missed the measured ones by 13% in the median and were mostly too high, most of all in the magnets Fe and FeSn, at 1.7 and 2.6 times the measured."}, "notes": ["BoltzTraP2 interpolated the bands from 1050 irreducible k-points. The sums over the Fermi surface are at 300 K, without spin–orbit coupling, averaged over magnetic domains. The plasma frequency is Drude's, unscreened. All electrons are taken to have one mean free path λ, which isn't calculated. Correlations that make electrons heavier are left out.", "These are the figures of the magnetic order that is given, and can change much with that order.", "The remaining notes are on the crystal's structure and ground state.", "r²SCAN can give a metal moments that are too large, or that the real one lacks, and can choose the wrong order."], "caution": "The crystal's structure or ground state is in some doubt; see the notes after the results.", "structure": {"origin_choice": 2, "cell": {"a": 3.508, "c": 9.432}, "sites": [["Sc", "2c", 0.25, 0.25, 0.2405], ["Ti", "2c", 0.25, 0.25, 0.5627], ["Ag", "2c", 0.25, 0.25, 0.918]], "relaxed_in": "r²SCAN", "starting_structure": "a calculated one from the Alexandria database"}, "values": {"plasma_frequency_eV": 2.61, "rms_fermi_velocity_1e5_m_per_s": 2.56, "resistivity_times_mean_free_path_1e-16_ohm_m2": 20.7, "lowest_plasma_frequency_eV": 2.57, "highest_plasma_frequency_eV": 2.62, "resistivity_times_mean_free_path_along_best_axis_1e-16_ohm_m2": 19.4, "resistivity_times_mean_free_path_along_worst_axis_1e-16_ohm_m2": 23.7}, "ground_state": {"method": "r²SCAN", "program": "dft", "energy_above_hull_meV_per_atom": 60, "magnetic_order": "antiferromagnetic"}, "notes_on_the_results": {"notes": ["The plasma frequency is 2.62 eV in the ab plane and 2.57 along c, with a root mean square of 2.61. On their own k-mesh, these sums have 0.77 states per eV and atom at the Fermi level.", "The resistivity times λ is 19.4 × 10⁻¹⁶ Ω m² in the ab plane and 23.7 along c, with a harmonic mean of 20.7.", "The remaining notes are on the crystal's structure and ground state.", "In its magnetic order, a distortion strains the crystal by up to 0.3%, which is averaged out in the structure that is given."]}, "run_times": {"this_property": ["r²SCAN single point with band energies, 8 runs (12 atoms, 384 k-points, spin-polarised): from 29 s (bands at 69 k-points) to 66 s (bands at 392 k-points) on 16 vCPUs, summing to 6.6 min.", "BoltzTraP2, band interpolation and Boltzmann transport, 4 runs (12 atoms, 16 bands): from 5 s (69 irreducible k-points) to 9 s (1,050 irreducible k-points) on 4 vCPUs (AMD EPYC), summing to 24 s.", "Together these used 1.8 vCPU-hours."]}}